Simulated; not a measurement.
{"formula": "GeAs", "space_group": "R-3m", "property": "band gap", "method": {"name": "HSE06, without phonons or spin–orbit coupling", "program": "dft", "known_error": "In our tests HSE06 closed several narrow gaps, of up to 0.3 eV, and an optical one of 0.75 eV. A zero can also be false where the real crystal has a lower symmetry."}, "structure": {"cell": {"a": 3.774, "c": 23.415}, "sites": [["Ge", "6c", 0, 0, 0.052], ["As", "6c", 0, 0, 0.2336]], "relaxed_in": "r²SCAN+rVV10", "starting_structure": "a calculated one from the Alexandria database"}, "values": {"band_gap_eV": 0.0}, "measured": ["Measured on GeAs (monoclinic layered, C2/m): band gap 0.8 eV (single crystal, 77 K, scanning tunnelling spectroscopy)."], "ground_state": {"method": "r²SCAN+rVV10", "program": "dft", "energy_above_hull_meV_per_atom": 31, "band_gap_eV": 0.0, "magnetic_order": "none"}, "notes_on_the_results": {"notes": ["The bands touch, cross or nearly do, so any gap is under 0.05 eV.", "The band edges aren't followed once the gap has closed, so how far the bands overlap or have crossed is unknown.", "The remaining notes are on the crystal's structure and ground state.", "The crystal lies 31 meV per atom above another structure of this formula, one from the Materials Project in space group C2/m."]}, "run_times": {"this_property": ["HSE06 single point with band energies (4 atoms, 196 k-points, bands at 1 k-point): 11 s on 16 vCPUs (Intel Xeon)."]}}